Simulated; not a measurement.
{"formula": "MgBeTe2", "space_group": "P-4m2", "property": "effective masses", "method": {"name": "r²SCAN+rVV10 without spin–orbit coupling or phonons, as the bare bands' conductivity masses, averaged over each edge's carriers at 300 K", "program": "The DFT code and BoltzTraP2 26.3.1", "known_error": "In our tests against HSE06 with spin–orbit coupling, r²SCAN's mean masses were 8% off for the electrons of 12 semiconductors and 13% off for the holes of nine, which were mostly too light."}, "notes": ["A carrier's mass is the harmonic mean over directions.", "The distance to the next band is the least at one k-point, among the states within 0.1 eV of the edge.", "Spin–orbit coupling on its heavy atoms can change the masses markedly.", "Spin–orbit coupling splits a degenerate valence top, and can make the holes' density-of-states mass lighter.", "The remaining notes are on the crystal's structure and ground state.", "The gap in r²SCAN+rVV10 is typically 20 to 30% too narrow, by our tests.", "With spin–orbit coupling a gap in r²SCAN+rVV10 is usually too narrow, so it needn't be nearer the real one than the gap without."], "structure": {"cell": {"a": 4.203, "c": 6.247}, "sites": [["Mg", "1a", 0, 0, 0], ["Be", "1c", 0.5, 0.5, 0.5], ["Te", "2g", 0, 0.5, 0.2847]], "relaxed_in": "r²SCAN+rVV10", "starting_structure": "a calculated one from the Alexandria database"}, "values": {"electron_mass_mₑ": 0.54, "electron_masses_by_direction_mₑ": {"in the ab plane": 0.56, "along c": 0.49}, "electron_density_of_states_mass_mₑ": 1.0, "effective_density_of_conduction_states_at_300_K_per_cm3": 2.5e+19, "conduction_bottom_at": "Γ", "distance_to_the_next_conduction_band_eV": 0.0, "hole_mass_mₑ": 0.58, "hole_masses_by_direction_mₑ": {"in the ab plane": 0.49, "along c": 0.91}, "hole_density_of_states_mass_mₑ": 1.6, "effective_density_of_valence_states_at_300_K_per_cm3": 5.3e+19, "valence_top_at": "Γ", "distance_to_the_next_valence_band_eV": 0.0}, "ground_state": {"method": "r²SCAN+rVV10", "program": "dft", "energy_above_hull_meV_per_atom": 69, "magnetic_order": "none"}, "notes_on_the_results": {"notes": ["Two bands meet at the valence top."]}, "run_times": {"this_property": ["r²SCAN+rVV10 single point with band energies, 6 runs (4 atoms, 96 k-points): from 12 s (bands at 60 k-points) to 18 s (bands at 320 k-points) on 4 vCPUs (AMD EPYC), summing to 89 s.", "BoltzTraP2, band interpolation and Boltzmann transport (4 atoms, 5 bands, 766 irreducible k-points): 35 s on 4 vCPUs (AMD EPYC).", "Together these used 8.3 vCPU-minutes."]}}